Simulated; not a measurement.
{"material": "amorphous SiO₂/largely crystalline HfO₂ with an oxide layer of 50% Cs and 50% Hg", "family": "dipole layers between amorphous silica and largely crystalline hafnia", "design": {"dopant": "Hg", "codopant": "Cs", "share": 50}, "added_cations_1e14_per_cm2": {"Cs": 3.63, "Hg": 3.63}, "method": "Learned potentials made this structure. NEP89 quenched the two films, and PET-MAD relaxed them, and then, with every mass set to 25 u, melted the middle of the stack at 5000 K, held it at 3200 K for 4.5 ps, cooled it to 1400 K in 9 ps and then to 100 K, and relaxed it. r²SCAN at 500 eV (PAW, Γ point, dipole correction) then relaxed it for up to 12 steps, towards 0.12 eV/Å. Atoms tagged 0 stayed where the potentials put them, and those tagged 2 moved as one body. The undoped stacks' and crystalline oxides' values were calculated beforehand in the DFT code, with the same PAW files. A threshold shift is the vacuum step of a blank, which is the same stack with a layer of HfO₂, less this stack's.", "check_against_measurements": "This method missed its check: for six elements, differences between mean shifts were 0.32 V off, where 0.25 was allowed and predicting no change gives 0.44. That supports a large change's direction, and not its size. The other quantities are unchecked. No measured shift was compared for Cs. No measured shift was compared for Hg.", "limits": "There is no silicon channel, gate metal or fixed charge, and the layer was put at the interface by hand. The potentials have no explicit long-range electrostatics. PET-MAD's energies favour large dipoles more than r²SCAN's do, so it probably exaggerates differences between layers. The slab's free faces can set its gap. The melt's height is fixed by an assumed volume for each oxide, which the added thickness mostly repeats.", "note": "This is one small glass. Its step scatters from glass to glass by 0.6 to 1.2 V, depending on the layer, so only the mean of many is a prediction. A state's shares are as the DFT code divides it among the atoms, and another division would give other shares.", "zero_of_the_shifts": "The blank only adds HfO₂ to HfO₂, which should shift nothing, yet its vacuum step lies 0.26 ± 0.05 V from that of the stack with no layer, for an unknown cause. So the zero of these shifts is unsure by about that much, and those from the blank were mostly more negative than the measured ones.", "threshold_shift_of_all_cells_V": {"mean": -1.656, "standard_error": 0.107, "cells": 99, "mean_from_the_stack_with_no_layer": -1.392}, "r2SCAN": {"vacuum_step_hafnia_less_silica_eV": 0.675, "slab_gap_eV": 2.207, "highest_filled_state_shares": {"O": 0.95, "Si": 0.0, "Hf": 0.05, "Cs": 0.0, "Hg": 0.0}, "lowest_empty_state_shares": {"O": 0.52, "Si": 0.04, "Hf": 0.01, "Cs": 0.02, "Hg": 0.41}, "threshold_shift_V": -1.409, "largest_force_left_eV_per_angstrom": 0.154, "dopants": {"Cs": {"effective_coordination_number": 6.13, "oxygen_bond_angstrom": 3.171, "share_of_its_oxygens_on_Si": 0.62, "share_of_its_oxygens_on_Hf": 0.46}, "Hg": {"effective_coordination_number": 2.23, "oxygen_bond_angstrom": 2.046, "share_of_its_oxygens_on_Si": 0.62, "share_of_its_oxygens_on_Hf": 0.38}}, "Si_O_Si_bridges": 44, "oxygens_on_one_Si": 8, "O_O_bonds": 0}, "structure_from_the_learned_potentials": {"cell_angstrom": [10.5, 10.5, 30.0], "elements": "O O Si O O O O O O O Si O O O Si Si O O Si Si O O Si Si O O Si O Si Si O Si Si Si Si Si O Si Si O Si O Si O O O O O Si O O O O O O Si O O O O O O O Si O O Si O O O O O O Hf Hf Hf O O O Hf O O O O O Hf O O O Hf Hf Hf O O O Hf O O O O O Hf O O O O O O O Hf O O O O Hf O Hf O O Hf Hf O O O Hf O O O O O Hf O Hf Hf Hf Hf O Hf O O O Hf O Hf O O Cs Hg Cs O Hg O O Cs Hg Hg O Cs", "tags": "10100010110100101111011010000011100011111111101011110000100000100001011122112221211122111112122221211212212122121111121221112222222111121112222111111111111111", "positions_angstrom": [[8.548, 8.598, 10.203], [10.096, 2.97, 6.197], [10.353, 0.387, 10.953], [10.276, 7.886, 8.32], [8.275, 9.634, 7.677], [0.673, 5.413, 7.439], [7.823, 3.488, 10.402], [6.567, 9.819, 5.532], [1.152, 6.363, 9.889], [0.868, 1.182, 11.907], [7.968, 6.648, 6.546], [5.984, 5.988, 13.095], [10.433, 0.871, 7.742], [6.603, 4.826, 8.538], [6.671, 6.972, 12.011], [10.237, 1.318, 6.187], [6.633, 3.34, 13.476], [8.764, 3.667, 17.237], [9.699, 2.344, 17.312], [2.43, 5.587, 10.47], [8.426, 7.992, 5.69], [3.273, 2.663, 11.311], [5.665, 4.355, 12.827], [3.906, 7.888, 8.096], [3.379, 8.923, 12.14], [9.047, 0.356, 5.563], [1.273, 0.52, 8.573], [5.052, 3.951, 6.716], [8.095, 9.594, 6.064], [8.754, 8.41, 8.629], [5.535, 4.294, 11.132], [4.134, 8.106, 10.977], [3.076, 2.825, 9.698], [2.573, 0.771, 6.033], [4.541, 2.48, 7.167], [5.128, 10.182, 6.197], [1.612, 3.089, 13.409], [0.273, 2.528, 12.638], [9.068, 8.388, 11.745], [7.81, 7.931, 12.665], [6.782, 4.699, 10.153], [5.682, 8.091, 11.402], [2.832, 3.687, 12.524], [2.774, 4.393, 9.438], [3.671, 6.571, 10.743], [2.347, 10.496, 7.468], [9.016, 0.873, 17.231], [4.578, 6.407, 7.947], [9.338, 3.056, 10.096], [2.102, 5.006, 11.927], [7.333, 6.091, 10.809], [10.285, 3.487, 11.373], [7.896, 7.128, 8.115], [5.435, 1.147, 6.879], [3.135, 2.264, 6.371], [9.962, 4.317, 7.159], [9.335, 1.412, 10.202], [4.354, 2.448, 8.774], [2.32, 7.533, 7.857], [6.473, 6.124, 6.189], [8.878, 5.3, 6.436], [1.109, 0.936, 5.352], [4.037, 8.726, 9.488], [0.96, 6.769, 8.333], [9.624, 3.639, 8.606], [4.681, 8.892, 7.082], [5.628, 5.337, 7.34], [1.839, 1.892, 9.24], [3.78, 10.468, 5.273], [9.53, 9.942, 11.997], [9.628, 2.126, 13.675], [0.758, 10.102, 9.831], [5.789, 5.7, 22.716], [7.044, 2.198, 24.298], [8.603, 4.081, 19.332], [6.136, 2.173, 20.589], [8.512, 5.702, 22.903], [5.79, 2.198, 22.716], [5.752, 0.449, 24.672], [3.351, 7.423, 19.233], [5.75, 7.454, 24.672], [9.889, 0.513, 20.927], [2.327, 2.257, 19.081], [9.88, 3.939, 20.998], [0.497, 3.95, 24.664], [9.628, 7.45, 23.191], [1.94, 0.466, 20.793], [4.114, 4.098, 13.38], [4.648, 3.992, 21.117], [3.471, 0.396, 19.282], [8.612, 0.293, 19.276], [7.046, 9.196, 24.298], [7.167, 0.351, 20.768], [3.264, 2.201, 22.912], [5.793, 9.195, 22.714], [9.627, 3.95, 23.19], [0.498, 0.449, 24.665], [7.188, 7.454, 20.909], [8.514, 9.199, 22.904], [4.663, 0.443, 21.021], [9.9, 7.439, 21.107], [4.376, 7.453, 23.202], [9.939, 5.791, 19.083], [8.194, 7.448, 24.721], [2.939, 3.95, 24.724], [4.629, 7.414, 21.023], [5.751, 3.952, 24.673], [1.943, 3.924, 20.959], [8.192, 3.95, 24.716], [1.789, 9.199, 24.297], [10.2, 2.409, 18.896], [0.497, 7.45, 24.665], [7.65, 2.175, 19.186], [3.646, 0.444, 17.18], [6.019, 5.738, 20.574], [9.95, 9.105, 19.097], [0.863, 2.201, 20.586], [0.54, 5.694, 22.708], [7.452, 5.812, 18.978], [1.79, 5.698, 24.296], [7.046, 5.7, 24.297], [1.891, 7.434, 20.739], [2.207, 9.235, 19.022], [7.133, 4.015, 20.78], [9.627, 0.451, 23.192], [3.262, 9.202, 22.912], [2.938, 0.451, 24.727], [3.263, 5.702, 22.91], [0.537, 2.198, 22.71], [8.193, 0.449, 24.719], [4.378, 0.451, 23.203], [2.218, 5.563, 19.061], [8.67, 7.451, 19.524], [0.849, 9.216, 20.555], [6.017, 9.163, 20.577], [4.379, 3.952, 23.2], [3.348, 7.417, 17.193], [3.431, 3.954, 19.535], [7.462, 9.094, 18.948], [0.539, 9.195, 22.71], [8.51, 2.199, 22.903], [1.791, 2.2, 24.296], [2.936, 7.45, 24.725], [0.821, 5.675, 20.569], [4.822, 2.312, 19.097], [4.714, 9.15, 19.082], [6.167, 2.11, 16.294], [1.518, 8.248, 12.392], [6.365, 0.963, 11.67], [10.234, 7.384, 12.169], [2.024, 8.488, 16.213], [4.714, 5.642, 19.04], [0.6, 9.052, 14.887], [10.316, 5.328, 15.284], [10.317, 0.395, 14.632], [2.076, 1.472, 16.631], [0.419, 2.547, 16.239], [6.013, 7.032, 16.517]]}, "structure_after_r2SCAN": {"cell_angstrom": [10.5, 10.5, 30.0], "elements": "O O Si O O O O O O O Si O O O Si Si O O Si Si O O Si Si O O Si O Si Si O Si Si Si Si Si O Si Si O Si O Si O O O O O Si O O O O O O Si O O O O O O O Si O O Si O O O O O O Hf Hf Hf O O O Hf O O O O O Hf O O O Hf Hf Hf O O O Hf O O O O O Hf O O O O O O O Hf O O O O Hf O Hf O O Hf Hf O O O Hf O O O O O Hf O Hf Hf Hf Hf O Hf O O O Hf O Hf O O Cs Hg Cs O Hg O O Cs Hg Hg O Cs", "tags": "10100010110100101111011010000011100011111111101011110000100000100001011122112221211122111112122221211212212122121111121221112222222111121112222111111111111111", "positions_angstrom": [[8.562, 8.599, 10.196], [10.096, 2.97, 6.197], [10.37, 0.392, 10.948], [10.276, 7.886, 8.32], [8.275, 9.634, 7.677], [0.673, 5.413, 7.439], [7.772, 3.394, 10.344], [6.567, 9.819, 5.532], [1.131, 6.347, 9.873], [0.877, 1.219, 11.869], [7.968, 6.648, 6.546], [6.037, 5.958, 13.06], [10.433, 0.871, 7.742], [6.603, 4.826, 8.538], [6.76, 6.914, 11.976], [10.237, 1.318, 6.187], [6.588, 3.278, 13.344], [9.543, 3.719, 17.028], [10.357, 2.328, 17.071], [2.41, 5.59, 10.463], [8.426, 7.992, 5.69], [3.27, 2.673, 11.301], [5.638, 4.356, 12.774], [3.906, 7.888, 8.096], [3.528, 8.933, 12.147], [9.047, 0.356, 5.563], [1.273, 0.52, 8.573], [5.052, 3.951, 6.716], [8.095, 9.594, 6.064], [8.754, 8.41, 8.629], [5.504, 4.339, 11.08], [4.192, 8.08, 10.967], [3.074, 2.834, 9.698], [2.573, 0.771, 6.033], [4.541, 2.48, 7.167], [5.128, 10.182, 6.197], [1.599, 3.093, 13.384], [0.244, 2.527, 12.659], [9.133, 8.392, 11.73], [7.875, 7.899, 12.635], [6.794, 4.662, 10.146], [5.763, 7.975, 11.285], [2.807, 3.694, 12.512], [2.767, 4.398, 9.423], [3.644, 6.577, 10.722], [2.347, 10.496, 7.468], [9.573, 0.905, 16.901], [4.578, 6.407, 7.947], [9.314, 3.027, 10.092], [2.078, 5.003, 11.904], [7.45, 6.0, 10.811], [10.221, 3.473, 11.381], [7.896, 7.128, 8.115], [5.435, 1.147, 6.879], [3.135, 2.264, 6.371], [9.962, 4.317, 7.159], [9.352, 1.387, 10.158], [4.354, 2.448, 8.774], [2.32, 7.533, 7.857], [6.473, 6.124, 6.189], [8.878, 5.3, 6.436], [1.109, 0.936, 5.352], [4.055, 8.719, 9.481], [0.96, 6.769, 8.333], [9.624, 3.639, 8.606], [4.681, 8.892, 7.082], [5.628, 5.337, 7.34], [1.844, 1.902, 9.21], [3.78, 10.468, 5.273], [9.543, 9.955, 11.984], [9.638, 2.037, 13.694], [0.778, 10.1, 9.826], [6.53, 5.753, 22.453], [7.785, 2.251, 24.034], [9.296, 4.152, 19.09], [6.844, 2.239, 20.34], [9.254, 5.755, 22.639], [6.531, 2.252, 22.452], [6.493, 0.502, 24.409], [4.072, 7.476, 18.991], [6.492, 7.508, 24.408], [10.633, 0.544, 20.694], [3.006, 2.325, 18.766], [10.626, 3.97, 20.682], [1.238, 4.004, 24.4], [10.37, 7.503, 22.927], [2.689, 0.524, 20.518], [4.093, 4.153, 13.343], [5.389, 4.043, 20.839], [4.195, 0.453, 19.029], [9.334, 0.376, 19.066], [7.788, 9.25, 24.034], [7.909, 0.415, 20.525], [4.006, 2.254, 22.648], [6.534, 9.248, 22.45], [10.368, 4.003, 22.926], [1.239, 0.503, 24.401], [7.92, 7.513, 20.666], [9.255, 9.252, 22.64], [5.406, 0.493, 20.737], [10.648, 7.494, 20.83], [5.118, 7.506, 22.938], [10.657, 5.853, 18.815], [8.935, 7.501, 24.457], [3.68, 4.003, 24.46], [5.361, 7.476, 20.742], [6.492, 4.005, 24.409], [2.678, 3.974, 20.689], [8.933, 4.003, 24.452], [2.53, 9.252, 24.034], [10.859, 2.215, 18.643], [1.238, 7.503, 24.401], [8.329, 2.246, 18.924], [4.38, 0.479, 16.901], [6.733, 5.801, 20.318], [10.663, 9.175, 18.834], [1.588, 2.237, 20.326], [1.281, 5.747, 22.444], [8.158, 5.878, 18.72], [2.532, 5.751, 24.033], [7.787, 5.753, 24.034], [2.63, 7.483, 20.458], [2.912, 9.293, 18.737], [7.862, 4.085, 20.531], [10.369, 0.504, 22.928], [4.003, 9.256, 22.648], [3.679, 0.504, 24.463], [4.004, 5.755, 22.647], [1.278, 2.251, 22.446], [8.935, 0.502, 24.456], [5.119, 0.504, 22.939], [2.899, 5.599, 18.758], [9.379, 7.519, 19.284], [1.565, 9.272, 20.295], [6.743, 9.224, 20.32], [5.12, 4.006, 22.937], [4.009, 7.462, 16.915], [4.145, 3.999, 19.282], [8.172, 9.158, 18.698], [1.28, 9.248, 22.446], [9.251, 2.252, 22.64], [2.532, 2.253, 24.032], [3.678, 7.503, 24.461], [1.539, 5.726, 20.314], [5.511, 2.356, 18.847], [5.428, 9.195, 18.81], [6.876, 2.27, 16.13], [1.621, 8.344, 12.488], [6.461, 0.89, 11.833], [10.348, 7.449, 12.103], [2.722, 8.664, 16.016], [5.405, 5.706, 18.781], [1.21, 9.173, 14.746], [11.909, 5.412, 16.113], [10.583, 0.383, 14.672], [2.775, 1.457, 16.374], [1.08, 2.455, 15.995], [6.772, 7.5, 16.349]]}, "run_times": ["melt and quench of 2 cells with the learned potential PET-MAD, 64 runs (158 atoms): 2,548 to 8,130 s each on 4 vCPUs (AMD EPYC, Intel Xeon).", "r²SCAN relaxation, 119 runs (158 atoms): 164 to 1,508 s each on 16 vCPUs (AMD EPYC, Intel Xeon).", "HSE06 single point, 3 runs (158 atoms): 474 to 675 s each on 16 vCPUs (AMD EPYC)."]}